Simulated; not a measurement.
{"defect": "Ga in place of Si", "place": "5.0 Å into the amorphous Si₃N₄ from interface 2, the N face, (000-1), of Al₀.₂₅Ga₀.₇₅N under Si₃N₄", "stack": "Si₃N₄ on the polar faces of Al₀.₂₅Ga₀.₇₅N", "series": ["Ga on the Si site of amorphous Si₃N₄ in a stack of Si₃N₄ on the polar faces of Al₀.₂₅Ga₀.₇₅N, by its depth at interface 2, the N face, (000-1), of Al₀.₂₅Ga₀.₇₅N under Si₃N₄"], "model": "The clean cell has 292 atoms and is 11.5 × 11.5 Å in the plane. It repeats 12 Å of Al₀.₂₅Ga₀.₇₅N and 11 Å of amorphous Si₃N₄, with no vacuum. In the plane the Al₀.₂₅Ga₀.₇₅N has r²SCAN's lattice constant of GaN (a = 3.184 Å). About a quarter of each plane's cations are Al, at random, but its band edges are an ordered alloy's. The film is one small network of about 3.0 g/cm³, which stands in for the glass. 10% of its atoms are H, which its band edges and permittivity leave out. Interface 1 has ten Ga–N and three Al–N bonds to the film. Interface 2 has seven N–Si bonds to the film, with three threefold N atoms left unbonded to it. Both faces' bonding was chosen by counting electrons, to fill every bond and to offset the crystal's polarisation. In r²SCAN the highest filled level, which lies mostly on N in the film, is 0.5 eV over the channel's valence edge. The cell has one twofold N atom, five fourfold N atoms and one fivefold Si atom. The cell has the bonds of a model of Si₃N₄ on the polar faces of GaN. That is one of 48 networks that were annealed by switching bonds under a model of springs, with 21 H atoms on chosen sorts of site. The learned potential PET-MAD relaxed the lowest, and r²SCAN chose among eight for a low energy, a clean gap, a small field in the channel and a usual density. The cell was aged until 47 anneals and pushes with PET-MAD proposed nothing that r²SCAN put 0.01 eV lower. r²SCAN then relaxed its atoms and its period. A real interface has many local structures, and this is only one.", "method": "Plane-wave PAW DFT in our DFT code, with waves that fade out about a cutoff of 510 eV and end at 561, the one k-point (¼, ¼, ¼) and 0.01 eV of Gaussian smearing. The meta-GGA r²SCAN and the screened hybrid HSE06 each relaxed all the atoms, at a fixed lattice. The learned potential PET-MAD, which knows no charge, relaxed 50 starts near this site and proposed 14 forms. Rough neutral single points, and then the relaxed states' orbitals, suggested which charges could be stable with the Fermi level between about 0.4 and 5.1 eV on HSE06's scale below. No charge past ±4 was tried, nor past ±2 in a cell that differs from the clean one only by an O atom or an added H. r²SCAN relaxed the likeliest forms, and some that were built by rule, with the charge +1, 0, −1, −2 or −3. In each charge that it held, it also relaxed any new form among the lowest two that another learned potential found from those forms and 32 or more distortions. That search had two rounds, whose starts and forms are counted together, repeats included. The second had more and other distortions, and handed up to twice as many forms to r²SCAN. HSE06 relaxed the lowest of them and further starts, with the charge +1, 0 or −1. Each charge's lowest state was then solved again, in every functional, with a free spin and a search for lower electronic states. A charge counts only if it stays at the defect. Its periodic images are removed by this study's own solution of Komsa and Pasquarello's model, with a Gaussian charge and a fitted dipole between layers of calculated permittivity, lined up at the far atoms. As a check, HSE06 relaxed each state again in a cell of twice the area, without that search. A layer's band edges are calculated apart, in the same functional on a k-mesh, and lined up by the potential at its inner atoms. They are the bulk material's, and lack a thin layer's confinement, though a monolayer's are those of the lone sheet. A crystal's have r²SCAN's shift from spin–orbit coupling, which nothing else has, and a glass's lie in the tails of its bands. No energy has vibrations or temperature.", "known_errors": "Against 10 measured levels of dangling bonds at Si and SiC under SiO₂, HSE06 was 0.58 eV off on average (28% of the gap). That failed our check, as it did no better between like cases than predicting no change. On Si its +1/0 levels were on average 0.31 eV too low (28%), and its 0/−1 levels 0.13 eV too high (12%). On SiC those of a C adatom over a second-layer C, which may not be the measured centre, were 2.01 eV too high (62%). On the hollow site, which was tried afterwards, its +1/0 level was 0.43 eV too low (13%), and its 0/−1 level 0.92 eV too high (28%). Against 46 measured levels of main-group defects in bulk crystals, placed in the middle of such stacks' channels, HSE06 gave a value for 43, and was 0.13 eV off on average (7% of the gap). That missed our marks, but beat predicting no change between like cases. Against 24 measured levels of transition metals placed likewise, HSE06 was 0.18 eV off on average (13% of the gap). That passed our check. Against 9 measured levels in insulators, which are less surely assigned, HSE06 gave a value for 7, and was 0.54 eV off on average (8% of the insulator's calculated gap), mostly too low. That missed our marks, but beat predicting no change between like cases. Against 36 measured valence offsets at insulators, HSE06 was 0.73 eV off on average (36% of their size), mostly too low. That missed our marks, but beat predicting no change between like cases. HSE06's isotropic hyperfine couplings were a median of 22% from 9 measured ones. That missed our marks, but beat predicting no change between like cases. This stack's HSE06 barrier for holes from Al₀.₂₅Ga₀.₇₅N into amorphous Si₃N₄, at its (0001) face, is 0.83 eV (19% of the latter layer's calculated gap) under one laboratory's measurement. This stack's HSE06 barrier for electrons from Al₀.₂₅Ga₀.₇₅N into amorphous Si₃N₄, at its (0001) face, is 0.70 eV (94%) over one laboratory's measurement. At the nitride's K centre (a dangling bond on Si with three N behind it), HSE06 had the neutral's spin on that Si, as measured, at 6 of 6 sites, and the measured negative U at 2 of 6 sites (with no value at 1). The mean of its two levels was 1.22 eV too low (27% of the gap). This is no independent check. A 4×4 k-mesh moved r²SCAN's formation energies of seven defects by up to 0.03 eV (about 1%) in a stack on Si that is 12 Å wide, and a Si vacancy's by 0.18 eV (about 5%) in one of 11 Å. The search for forms had one round unless the method says two, and it can miss a lower one, above all in a glass. After one round, a harder search put some charge over 0.1 eV lower in r²SCAN in 18 of 70 random defects, by 0.55 eV on average (19% of those formation energies) and up to 1.3. After two, a third round did so in 8 of 50 others, by 0.47 eV on average (23% of those formation energies) and up to 1.0. A state with fewer than two unpaired electrons had our DFT code's light search for lower electronic states, and its standard one lowered none of 180 such states. In 139 defects, VASP's r²SCAN levels on the same structures differed by 0.02 eV on average (0.8% of the first layer's HSE06 gap).", "notes": ["In HSE06 the valence band of amorphous Si₃N₄ reaches into the gap of Al₀.₂₅Ga₀.₇₅N, to 0.69 eV, so a level or a Fermi level under that lies in that band."], "conventions": "Edges, levels and orbitals count from each functional's own valence edge of Al₀.₂₅Ga₀.₇₅N, where that layer comes nearest to the defect. A formation energy has the Fermi level there, and exchanges atoms with α-Ga and Si. A solid element has its r²SCAN structure, a dense k-mesh, and no spin unless it's Cr, Mn, Fe, Co or Ni. A hybrid's energy for a metal is a doubtful zero, as the program often warned there of an unstable state, and its search lowered Co and Ni by 0.1 to 0.3 eV an atom. Atoms keep their numbers in the clean stack. The near atoms' places count from the defect's centre, with z across the layers. Each is at its periodic image nearest that, so a bond may cross the cell's edge. An IAO charge is an atom's charge in our DFT code's intrinsic atomic orbitals. A distortion includes any shift of whole layers against each other, which so small a cell can exaggerate.", "the_site_in_the_clean_stack_in_HSE06": {"atoms": [{"atom": "Si228", "bonds_angstrom": ["N 1.713", "N 1.723", "N 1.754", "N 1.773"], "bond_angles_degrees": [87.5, 98.8, 110.9, 112.8, 116.9, 122.3], "iao_charge": 1.49}]}, "band_edges_eV": {"HSE06": {"Al₀.₂₅Ga₀.₇₅N": {"valence": 0.0, "conduction": 3.72}, "amorphous Si₃N₄": {"valence": 0.69, "conduction": 5.13}}, "HISS": {"Al₀.₂₅Ga₀.₇₅N": {"valence": 0.0, "conduction": 4.6}, "amorphous Si₃N₄": {"valence": 0.63, "conduction": 5.9}}, "TASK": {"Al₀.₂₅Ga₀.₇₅N": {"valence": 0.0, "conduction": 3.68}, "amorphous Si₃N₄": {"valence": 0.79, "conduction": 5.3}}, "r²SCAN": {"Al₀.₂₅Ga₀.₇₅N": {"valence": 0.0, "conduction": 2.9}, "amorphous Si₃N₄": {"valence": 0.75, "conduction": 4.3}}, "G₀W₀ from HSE06, in the bulk crystal, on HSE06's scale, with no like correction to the defect's levels": {"known_error": "G₀W₀'s edges aren't shown to be better than the hybrids'. It has no vertex terms or vibrations, its gap of Si is 1.41 eV, or 26% over the 1.12 measured at room temperature, and a start from r²SCAN made seven crystals' gaps 6 to 15% narrower.", "Al₀.₂₅Ga₀.₇₅N": {"valence": -0.83, "conduction": 3.66}}}, "lowest held charges as the Fermi level rises through the gap of Al₀.₂₅Ga₀.₇₅N": {"HSE06": ["0", "−1"], "HISS": ["0", "−1"], "TASK": ["0", "−1"], "r²SCAN": ["0", "−1"]}, "charge_transition_levels": [{"charges": "0/−1", "eV": {"HSE06": 2.33, "HISS": 2.72, "TASK": 1.93, "r²SCAN": 1.82}, "against Al₀.₂₅Ga₀.₇₅N": {"in the gap": ["HSE06", "HISS", "TASK", "r²SCAN"]}, "in_HSE06": {"both_charges_can_be_the_lowest": true, "mass_weighted_distortion_angstrom_root_u": 8.9, "note": "The two charges differ in their bonds, so the distortion and any relaxation energy include that rebonding, which may have a barrier.", "from the edges of Al₀.₂₅Ga₀.₇₅N, eV": {"over_valence": 2.33, "under_conduction": 1.39}, "from the edges of amorphous Si₃N₄, eV": {"over_valence": 1.64, "under_conduction": 2.8}, "at the fixed atoms of charge 0": {"vertical_level_eV": 3.66, "relaxation_energy_eV": 1.33}, "eV in a cell of twice the area": 2.44}}], "charge_states": [{"charge": "0", "formation_energy_eV": {"HSE06": 2.06, "HISS": 2.16, "r²SCAN": 1.97}, "in_HSE06": {"net_spin_moment_mu_B": 1, "atoms": [{"atom": "Ga293", "bonds_angstrom": {"N237": 1.898, "N270": 1.928, "N282": 1.93, "N247": 2.01}, "bond_angles_degrees": [79.8, 95.0, 107.2, 112.1, 112.8, 132.6], "iao_charge": 0.93}, {"atom": "N268", "bonds_angstrom": {"Si220": 1.666, "Si222": 1.723}, "bond_angles_degrees": [124.7], "iao_charge": -0.89, "iao_charge_in_the_clean_stack": -1.09}, {"atom": "N256", "bonds_angstrom": {"Si196": 1.832, "Si216": 1.838, "Si222": 1.949}, "bond_angles_degrees": [83.1, 107.9, 133.6], "iao_charge": -0.99, "iao_charge_in_the_clean_stack": -1.09}, {"atom": "Si223", "bonds_angstrom": {"N270": 1.696, "N177": 1.712, "N235": 1.733, "N250": 1.955}, "bond_angles_degrees": [83.1, 103.9, 107.1, 115.8, 118.7, 126.4], "iao_charge": 1.48, "iao_charge_in_the_clean_stack": 1.44}], "new_bonds_angstrom": {"Si223–N250": 1.95, "N237–Ga293": 1.9, "N247–Ga293": 2.01, "N270–Ga293": 1.93, "N282–Ga293": 1.93}, "broken_bonds_angstrom": {"Si223–N268": 3.21}, "largest_move_of_a_host_atom_angstrom": {"within 5 Å": 1.01, "beyond": 0.32}, "hirshfeld_spins": {"N268": 0.54, "N256": 0.29}, "hyperfine_couplings_MHz": [{"atom": "N268", "isotope": "N-14", "isotropic": 21.4, "principal_values": [-11.3, -10.2, 85.6]}, {"atom": "N256", "isotope": "N-14", "isotropic": 17.0, "principal_values": [-0.6, -0.2, 51.9]}, {"atom": "Si222", "isotope": "Si-29", "isotropic": 29.3, "principal_values": [26.7, 30.1, 30.9]}, {"atom": "Si220", "isotope": "Si-29", "isotropic": 13.8, "principal_values": [8.6, 15.9, 17.0]}], "localised_orbitals": [{"eV": 3.4, "spin": "down", "filling": 0.0, "share_on_the_near_atoms": 0.56, "largest_shares": {"N268": 0.49, "N256": 0.25}}], "included_correction_for_periodic_images_eV": 0.0, "near_atoms_angstrom": {"Ga293": [0.0, 0.0, 0.0], "N237": [-0.71, -0.86, 1.54], "N270": [-1.32, 1.27, -0.6], "N282": [1.78, 0.21, 0.73], "N247": [-0.33, -1.84, -0.74], "Si212": [-0.79, -2.41, 0.82], "Si217": [-2.13, 0.46, -1.95], "N289": [-0.71, -0.22, -2.85], "Si202": [-0.3, -1.87, -2.43], "Si204": [0.0, -0.49, 3.05], "Si207": [2.86, -1.17, 0.77], "Si226": [2.69, 1.66, 0.56], "Si223": [-1.74, 2.82, -0.04], "N268": [-3.16, 0.2, 1.17], "Si222": [-2.5, -1.08, 2.1], "H180": [1.04, 3.21, 0.77], "N255": [3.0, -1.53, -0.95], "N235": [-1.12, 3.6, 1.37], "N177": [-1.79, 3.77, -1.46], "Si220": [-3.83, 1.6, 1.79], "N250": [-3.46, 3.05, 0.87], "Si196": [-3.23, 0.3, 4.08], "N256": [-4.22, -0.78, 2.97], "Si216": [-5.46, -0.45, 1.66]}}, "change of HSE06's formation energy in a cell of twice the area, eV": 0.02, "higher_forms_without_the_electronic_search": {"HSE06": [{"eV_higher": 0.04, "net_spin_moment_mu_B": 1, "new_bonds_angstrom": {"Si204–N282": 1.76, "Si223–N250": 1.92, "N237–Ga293": 1.89, "N247–Ga293": 2.05, "N268–Ga293": 1.91, "N270–Ga293": 1.83}, "broken_bonds_angstrom": {"Si204–N263": 3.31, "Si222–N237": 2.47, "Si223–N268": 3.34}}], "r²SCAN": [{"eV_higher": 0.06, "net_spin_moment_mu_B": 1, "new_bonds_angstrom": {"Si204–N282": 1.76, "Si223–N250": 1.93, "N237–Ga293": 1.89, "N247–Ga293": 2.06, "N268–Ga293": 1.91, "N270–Ga293": 1.83}, "broken_bonds_angstrom": {"Si204–N263": 3.3, "Si222–N237": 2.49, "Si223–N268": 3.34}}, {"eV_higher": 1.3, "net_spin_moment_mu_B": 1, "new_bonds_angstrom": {"Si223–N250": 1.87, "N237–Ga293": 1.96, "N247–Ga293": 2.1, "N268–N270": 1.48, "N282–Ga293": 1.98}, "broken_bonds_angstrom": {"Si223–N268": 2.61}}]}}, {"charge": "−1", "formation_energy_eV": {"HSE06": 4.39, "HISS": 4.88, "r²SCAN": 3.79}, "in_HSE06": {"net_spin_moment_mu_B": 0, "atoms": [{"atom": "Ga293", "bonds_angstrom": {"N270": 1.872, "N247": 1.937, "N237": 1.951, "N282": 2.072}, "bond_angles_degrees": [81.6, 83.8, 107.5, 112.7, 117.4, 133.7], "iao_charge": 0.94}, {"atom": "Si204", "bonds_angstrom": {"N173": 1.668, "N237": 1.754, "N183": 1.754, "N282": 1.871}, "bond_angles_degrees": [93.0, 97.0, 106.6, 115.6, 116.6, 123.7], "iao_charge": 1.43, "iao_charge_in_the_clean_stack": 1.42}, {"atom": "N263", "bonds_angstrom": {"Si222": 1.649, "Si196": 1.69}, "bond_angles_degrees": [102.8], "iao_charge": -1.21, "iao_charge_in_the_clean_stack": -1.14}, {"atom": "Si222", "bonds_angstrom": {"N263": 1.649, "N268": 1.693, "N237": 1.813, "N271": 1.819}, "bond_angles_degrees": [89.4, 103.6, 109.5, 114.0, 114.3, 121.5], "iao_charge": 1.45, "iao_charge_in_the_clean_stack": 1.43}, {"atom": "N256", "bonds_angstrom": {"Si216": 1.698, "Si196": 1.714}, "bond_angles_degrees": [118.0], "iao_charge": -1.19, "iao_charge_in_the_clean_stack": -1.09}, {"atom": "Si223", "bonds_angstrom": {"N270": 1.697, "N177": 1.714, "N235": 1.733, "N250": 1.896}, "bond_angles_degrees": [84.3, 102.2, 108.8, 116.6, 118.4, 125.7], "iao_charge": 1.49, "iao_charge_in_the_clean_stack": 1.44}, {"atom": "N268", "bonds_angstrom": {"Si220": 1.641, "Si222": 1.693, "Si216": 2.158}, "bond_angles_degrees": [81.7, 109.2, 128.3], "iao_charge": -1.15, "iao_charge_in_the_clean_stack": -1.09}], "new_bonds_angstrom": {"Si204–N282": 1.87, "Si216–N268": 2.16, "Si223–N250": 1.9, "N237–Ga293": 1.95, "N247–Ga293": 1.94, "N270–Ga293": 1.87, "N282–Ga293": 2.07}, "broken_bonds_angstrom": {"Si204–N263": 3.44, "Si222–N256": 3.07, "Si223–N268": 3.5}, "largest_move_of_a_host_atom_angstrom": {"within 5 Å": 1.12, "beyond": 1.17}, "included_correction_for_periodic_images_eV": 0.04, "near_atoms_angstrom": {"Ga293": [-0.11, -0.01, -0.04], "N270": [-1.33, 1.27, -0.63], "N237": [-0.62, -0.81, 1.67], "N282": [1.73, 0.1, 0.92], "N247": [-0.3, -1.82, -0.71], "Si212": [-0.71, -2.4, 0.87], "Si204": [0.84, -0.33, 2.51], "N289": [-0.72, -0.24, -2.85], "Si217": [-2.16, 0.44, -1.96], "Si202": [-0.3, -1.88, -2.41], "Si226": [2.72, 1.62, 0.65], "Si207": [2.95, -1.27, 0.74], "Si223": [-1.75, 2.81, -0.04], "Si222": [-2.34, -1.07, 2.17], "H180": [1.05, 3.17, 0.82], "N255": [2.96, -1.56, -0.97], "N183": [0.85, 1.28, 3.2], "N268": [-3.34, 0.02, 1.35], "N271": [-2.3, -2.73, 1.44], "N173": [1.4, -1.69, 3.3], "N235": [-1.09, 3.56, 1.37], "N177": [-1.79, 3.75, -1.47], "Si220": [-3.82, 1.52, 1.81], "N263": [-2.3, -0.84, 3.81], "N250": [-3.41, 3.01, 0.86], "Si196": [-3.67, 0.12, 4.09], "Si216": [-5.41, -0.42, 1.8], "N256": [-5.09, -0.61, 3.46]}}, "change of HSE06's formation energy in a cell of twice the area, eV": 0.13, "higher_forms_without_the_electronic_search": {"HSE06": [{"eV_higher": 0.12, "net_spin_moment_mu_B": 0, "new_bonds_angstrom": {"N237–Ga293": 1.91, "N247–Ga293": 1.99, "N270–Ga293": 1.86, "N282–Ga293": 1.91}}], "r²SCAN": [{"eV_higher": 0.14, "net_spin_moment_mu_B": 0, "new_bonds_angstrom": {"N237–Ga293": 1.91, "N247–Ga293": 1.99, "N270–Ga293": 1.86, "N282–Ga293": 1.9}}, {"eV_higher": 1.19, "net_spin_moment_mu_B": 0, "new_bonds_angstrom": {"Si213–N247": 1.99, "Si223–N250": 1.94, "N237–Ga293": 1.8, "N247–Ga293": 2.3, "N268–Ga293": 1.9, "N270–Ga293": 1.82}, "broken_bonds_angstrom": {"Si222–N237": 2.57, "Si223–N268": 3.26}}]}}], "to_add_to_HSE06's_formation_energies_eV": {"with Si from amorphous Si₃N₄ that is in equilibrium with the element N": -2.1}, "charges_tried_and_not_held": {"HSE06": {"+1": "the charge or a change of bonds went elsewhere in the stack"}, "r²SCAN": {"−2": "the charge or a change of bonds went elsewhere in the stack", "−3": "an electron lay in the stack's own empty states, wholly or in part"}}, "agreement_of_the_functionals": {"formation_energies_of_one_sign": "2 of 2"}, "run_times": ["r²SCAN relaxation in our DFT code (292 atoms): 58 s on 16 vCPUs (AMD EPYC).", "search of the defect's forms with the learned potential PET-MAD, 2 runs (292 atoms): 521 to 603 s each on 16 vCPUs (AMD EPYC).", "r²SCAN single point with a search for lower states in our DFT code (292 atoms): 137 s on 16 vCPUs (AMD EPYC).", "r²SCAN rough single points on the proposed forms in our DFT code, 3 runs (292 atoms): 173 to 440 s each on 16 vCPUs (Intel Xeon, Intel Xeon 6975P-C).", "r²SCAN relaxation in our DFT code, 19 runs (292 atoms): 12 to 38 s each on one H100.", "relaxations with a learned potential, and not DFT, 4 runs (292 atoms): 9 to 18 s each on one shared H100.", "r²SCAN single point with a search for lower states in our DFT code, 3 runs (292 atoms): 12 to 14 s each on one H100.", "HSE06 relaxation in our DFT code (292 atoms): 342 s on 16 vCPUs (AMD EPYC).", "HSE06 single point with a search for lower states in our DFT code (292 atoms): 37 s on one H200.", "HSE06 relaxation in our DFT code, 7 runs (292 to 584 atoms): 17 to 99 s each on one H100.", "HSE06 single point with a search for lower states in our DFT code, 3 runs (292 atoms): 37 to 41 s each on one H100.", "HISS single point with a search for lower states in our DFT code, 2 runs (292 atoms): 53 to 62 s each on one H100.", "HISS single point with a search for lower states in our DFT code (292 atoms): 59 s on one H200.", "TASK single point with a search for lower states in our DFT code, 2 runs (292 atoms): 12 to 16 s each on one H100.", "TASK single point with a search for lower states in our DFT code (292 atoms): 134 s on 16 vCPUs (AMD EPYC).", "HSE06 relaxation in our DFT code (584 atoms): 32 s on one H200."]}